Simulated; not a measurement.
{"formula": "RuSi", "space_group": "P2_13", "property": "point defect", "of": {"defect": "Si vacancy"}, "method": {"name": "HSE06 supercell at one k-point, with the atoms relaxed from where r²SCAN left them after a search in PBEsol, and corrected for its size, with r²SCAN's changes of energy in a larger supercell of 160 atoms", "program": "VASP 6.6.1, with our DFT code for the band gap and the permittivities, and pydefect 0.10.1 for the correction", "known_error": "This sort of defect wasn't checked systematically, but donors' levels deeper than 0.1 eV were 0.3 eV from measured ones on average, and anion vacancies' 0.5 eV; those tests had no larger supercell and no relaxation in the hybrid."}, "notes": ["Charges from +2 to −4 were calculated, in a supercell of 72 atoms whose images lie 10.5 Å apart. There, at one mean-value k-point, away from Γ, VASP relaxed twelve defect structures with PBEsol, and then, with r²SCAN, the best at each charge that the defect held. A relaxation stops, often at its first step in the second functional, once it is predicted to gain under 4 meV more in the first or 8 meV in the second, and that gain is counted. One that runs out of steps may have up to 50 meV left. The size correction (after Kumagai and Oba) uses a static permittivity of 46, from our DFT code's perturbation theory with r²SCAN. That functional gives this crystal a direct gap of only 0.40 eV, so the permittivity is a rough one, from a coarse k-mesh that avoids the points of high symmetry.", "The remaining notes are on the crystal's structure and ground state.", "In an intermetallic compound, boride, carbide or silicide of a transition metal, the gap in r²SCAN can be too wide as well as too narrow."], "caution": "Some of these results are doubtful; see the notes after them.", "values": {"host_band_gap_eV": 0.76}, "structure": {"cell": {"a": 4.705}, "sites": [["Ru", "4a", 0.1207, 0.1207, 0.1207], ["Si", "4a", 0.4125, 0.4125, 0.4125]], "relaxed_in": "r²SCAN", "starting_structure": "a calculated one from the Materials Project"}, "ground_state": {"method": "r²SCAN", "program": "our DFT code", "energy_above_hull_meV_per_atom": 0, "magnetic_order": "none"}, "notes_on_the_results": {"notes": ["VASP then relaxed the perfect cell and five of the defect's structures in HSE06, on the same lattice. The perfect cell's atoms moved by up to 0.02 Å, which gained 0.06 eV, and the defect's structures were given the same moves beforehand. The valence-band top is the perfect cell's highest level, moved by r²SCAN's step from its k-point to the true top. The gap of 0.76 eV is HSE06's by our DFT code on r²SCAN's structure, plus the 0.01 eV by which relaxing widened it at the cell's k-point.", "A carrier that is widely spread in r²SCAN isn't shown to be localised in the hybrid. In so small a cell its exchange with itself and the size correction then make its level too deep, so that isn't settled. In our tests such acceptors came out 0.15 to 0.35 eV deeper than measured.", "A charge of −4 isn't counted, since its last carriers may belong to the host, and stay near the defect only in so small a cell. But it may be a real state of the defect.", "With r²SCAN, VASP also relaxed the states that are stable or nearly so in a larger supercell, of 160 atoms whose images lie 14.1 Å apart, and corrected them likewise. That changed their energies by +0.08 eV at −1, +0.11 eV at −2, +0.05 eV at −3 and 0.00 eV at −4. HSE06 wasn't run in that cell, and its energies at those charges are given the same changes.", "As the Fermi level rises through the gap, the defect's charge seems to go from 0 to −3, then −4. (0/−3) isn't settled, and came out 0.34 eV above the valence-band top and 0.42 eV below the conduction-band bottom. It takes more than one electron at once (negative U), and there the charge −1 lies 0.35 eV higher by a hydrogen-like estimate and −2 lies 0.05 eV higher. (−3/−4) isn't settled, and came out 0.53 eV above the valence-band top and 0.23 eV below the conduction-band bottom. No positive state was found to be stable in the gap.", "Counting from the valence-band top, the study from r²SCAN's energies, in HSE06's gap of 0.75 eV on r²SCAN's structure, has (0/−1) not settled; (−1/−3) at 0.50 eV.", "At a charge of 0, its 7 nearest Ru (at first 2.37 to 2.71 Å away) move by under 0.05 Å on average. At a charge of −3, with one unpaired electron and 67% of the atoms' spin on two Ru, its 7 nearest Ru (at first 2.37 to 2.71 Å away) move about 0.05 Å outwards. At a charge of −4, its 7 nearest Ru (at first 2.37 to 2.71 Å away) move about 0.05 Å outwards.", "In HSE06 some of the charge is in a band at a charge of −1, so that state is left out.", "The defect's own relaxation in HSE06 gained 0.02 eV at 0, 0.05 eV at −2, 0.03 eV at −3 and 0.04 eV at −4.", "The following capture's numbers are only for information, and aren't settled, since one of its two states isn't counted as stable. At a charge of −2 the defect can capture an electron from the conduction-band bottom, which frees 0.47 eV. The atoms then move, by 0.5 amu^½ Å in mass-weighted distance, and give 0.05 eV to phonons, so the emission peaks at 0.42 eV. Of that relaxation, 0.03 eV is the correction for the cell's size, mostly for the ions' polarisation beyond it. The motion and its forces are only those within the cell. They relax too little within the cell for the phonons' energy to be told from noise, but by a classical estimate the band is 0.12 eV wide at half its height at 300 K. As it came, that energy is 33 meV, for a Huang–Rhys factor of 1.6, which is only for information. The two states' parabolas cross 0.86 eV up, which is the classical barrier to capture without light. Any error in HSE06's gap passes into these energies. This capture is at the level (−2/−3), 0.29 eV above the valence-band top and 0.47 eV below the conduction-band bottom. That isn't among the levels above, since the state at a charge of −2 misses being stable by 0.05 eV where it comes nearest. In that state, its 7 nearest Ru (at first 2.37 to 2.71 Å away) move about 0.05 Å outwards.", "That near the conduction-band bottom, and at so high a charge, (−3/−4) may not lie in the gap at all, given the error of the correction for the cell's size.", "These further numbers aren't settled. A state at a charge of −1 isn't counted, since some of the charge is in a band. If it is counted, then by HSE06's own states, at 0, −1, −2, −3 and −4, (0/−1) lies 0.27 eV above the valence-band top, and (−1/−3) lies 0.37 eV above the valence-band top. The energy of so spread a hole depends on the cell. At its one k-point, the perfect crystal's highest filled level lies 0.08 eV below the valence-band top, and the hole gains up to 0.14 eV by exchange with itself."]}, "run_times": {"this_property": ["Our DFT code, r²SCAN single point (8 atoms, 5×5×5 k-mesh): 2 s on 4 vCPUs (AMD EPYC).", "Our DFT code, HSE06 single point with band energies, 3 runs (8 atoms, 128 k-points): from 31 s (bands at 3 k-points) to 77 s (bands at 10 k-points) on 16 vCPUs (AMD EPYC), summing to 3.0 min.", "Our DFT code, r²SCAN single point with band energies (8 atoms, 250 k-points, bands at 4 k-points): 3 s on 4 vCPUs (AMD EPYC).", "Our DFT code, r²SCAN DFPT permittivity and Born charges with their ground state (8 atoms, 5×5×5 k-mesh): 69 s on 4 vCPUs (AMD EPYC).", "Our DFT code, r²SCAN DFPT Γ-point phonons with their ground state (8 atoms, 5×5×5 k-mesh): 4.8 min on 4 vCPUs (AMD EPYC).", "pydefect, finite-size charge corrections, 24 runs: 2 to 3 s each on 4 vCPUs (AMD EPYC), summing to 51 s.", "Its runs, timed or not, include those on the perfect crystal, and the semilocal search for the defect's structures."]}}